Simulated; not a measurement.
{"formula": "Ti2Ni2AlBi", "space_group": "I-42d", "property": "refractive index and optical absorption", "method": {"name": "r²SCAN with spin–orbit coupling, by independent particles, with the shift that would give HSE06's gap without the coupling, and without excitons, local fields or phonons", "program": "dft", "known_error": "In our tests it missed 15 measured gaps of compounds of Tl, Pb or Bi by 0.4 eV on average, mostly too low, and eight refractive indices were 4% too high."}, "notes": ["Each transition is smeared by 0.1 eV, which limits how well an onset is placed.", "The onsets share the error of HSE06's gap. In our tests on eight compounds of Cr, Fe, Co or Ni without moments, HSE06's gap was always wider than the measured one, by 0.5 to 2.3 eV, about as much as it lay above plain r²SCAN's.", "The remaining notes are on the crystal's structure and ground state.", "Without spin–orbit coupling, the gap in r²SCAN of a compound of Pb, Bi or Po can be far wider than the real one, as it is in PbTe and Bi₂Te₃."], "values": {"refractive_index_at_long_wavelengths": 4.79, "electronic_permittivity": 22.9, "refractive_index_at_589_nm": 4.56, "refractive_index_at_589_nm_by_polarisation": {"across c": 4.71, "along c": 4.26}, "birefringence_at_long_wavelengths": 0.029, "birefringence_at_589_nm": 0.45, "abbe_number": null, "onset_of_direct_absorption_at_1_per_μm_eV": 1.0, "onset_above_band_gap_eV": 0.34, "onset_of_direct_absorption_at_10_per_μm_eV": 1.32, "direct_absorption_at_589_nm_per_μm": 64, "efficiency_of_an_ideal_solar_cell_0.5_μm_thick_by_direct_absorption_percent": 17.1}, "structure": {"cell": {"a": 5.872, "c": 11.739}, "sites": [["Ti", "8c", 0, 0, 0.2409], ["Ni", "8d", 0.2318, 0.25, 0.125], ["Al", "4a", 0, 0, 0], ["Bi", "4b", 0, 0, 0.5]], "relaxed_in": "r²SCAN", "starting_structure": "a calculated one from the Open Quantum Materials Database"}, "ground_state": {"method": "r²SCAN", "program": "dft", "energy_above_hull_meV_per_atom": 49, "magnetic_order": "none"}, "notes_on_the_results": {"notes": ["Every transition is moved up by 0.07 eV, which without the coupling would make the least direct gap 0.66 eV, as in HSE06. The coupling leaves r²SCAN's least direct gap as it is. It leaves r²SCAN's band gap as it is, so the band gap is taken as the 0.66 eV in HSE06.", "Direct absorption that is under 1 per μm, but can still matter in a thick piece, begins at the least direct gap of 0.66 eV.", "The polarisations' onsets lie close together: their spread, from where one reaches 1 per μm to where all do, is 0.02 eV.", "Up to 8 eV, the mean ε₂, smoothed by 0.1 eV, has peaks of 32 at 1.8 eV, 17 at 4.2 eV and 6.9 at 6.7 eV.", "Light of 589 nm lies above the direct gap, so the index there is the real part of a complex one, which we haven't tested and which can change fast with the wavelength. The mean index doesn't rise from 656 nm to 486, where it is 5.20 and 3.81, so it has no Abbe number.", "Sunlight (AM1.5G) offers 61.1 mA/cm² above the band gap of 0.66 eV, of which a film 500 nm thick on a mirror, with no reflection at its front, absorbs 49.2. With only the radiative loss of a perfect absorber with that gap, a film's efficiency would be 17.1%.", "Without the coupling, by the same functional and shift, absorption would reach 1 per μm at 1.00 eV, which is 0.34 eV above its band gap of 0.66 eV; at 589 nm the absorption would be 61 per μm and the index 4.57; a film's efficiency would be 17.2%."]}, "run_times": {"this_property": ["r²SCAN single point (12 atoms, 75 k-points): 6 s on 4 vCPUs (AMD EPYC).", "HSE06 single point with band energies (12 atoms, 75 k-points, bands at 6 k-points): 35 s on 16 vCPUs (AMD EPYC).", "r²SCAN+SOC single point with band energies (12 atoms, 75 k-points, with a search for the band edges over many further k-points): 25 s on 16 vCPUs (AMD EPYC).", "r²SCAN+SOC ground state and band symmetries (12 atoms, 6×6×6 k-mesh): 68 s on 16 vCPUs (AMD EPYC).", "r²SCAN+SOC single point with independent-particle optics (12 atoms, 245 k-points, 6,615-point k-mesh for the optics, 320 bands): 20 min on 16 vCPUs (AMD EPYC).", "r²SCAN single point with independent-particle optics (12 atoms, 245 k-points, 6,615-point k-mesh for the optics, 160 bands): 2.5 min on 16 vCPUs (AMD EPYC).", "r²SCAN single point with independent-particle optics (12 atoms, 144 k-points, 36-point k-mesh for the optics, 160 bands, k·p interpolation between the k-points): 48 s on 4 vCPUs (AMD EPYC).", "Together these used 6.5 vCPU-hours."]}}